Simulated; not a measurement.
{"formula": "Mn2B", "space_group": "Fddd", "property": "shifts of the vibrations at Γ with pressure", "method": {"name": "harmonic modes at Γ, from force constants by displacements in r²SCAN, in cells with 2% less and more volume, with the shape and atoms relaxed, in the same magnetic order", "program": "The DFT code, with our own scripts for the modes and their slopes", "known_error": "In our only test on a metal, Sb, the slope was nearly twice the measured one, while in 14 insulators without moments, half of 62 measured slopes, all under 10 cm⁻¹ per GPa, were met within 0.4."}, "notes": ["A Grüneisen parameter is −d ln ν/d ln V, and a slope is that times the frequency over the bulk modulus, both at zero pressure and 0 K.", "In our tests, two codes' Grüneisen parameters differed by up to 0.15 for lines above 170 cm⁻¹, and mostly by up to 0.4 for those from 90 to 150, and none under 90 was compared. For a line near 90 cm⁻¹ that pressure softens fast, they were −5.9 and −4.4.", "In our tests on 20 non-magnetic metals in r²SCAN, 1.5 times the k-points along each axis changed the highest line's Grüneisen parameter by 3% or less in 18, and by 10 and 14% in the other two.", "The k-points can move a metal's low modes far: in our tests a denser mesh raised one by half in one metal, and made a large imaginary one real in another.", "The remaining notes are on the crystal's structure and ground state.", "r²SCAN can give a metal moments that are too large, or that the real one lacks, and can choose the wrong order."], "caution": "Some of these results are doubtful; see the notes after them.", "values": {"highest_mode_slope_cm-1_per_GPa": 4.0, "highest_mode_gruneisen_parameter": 1.38, "least_gruneisen_parameter_of_modes_from_50_cm-1": 0.68, "modes": [{"frequency_cm-1": 73, "symmetry": "B3g", "allowed_in": "Raman", "gruneisen_parameter": 47.9, "slope_cm-1_per_GPa": 15.8, "kinetic_energy_and_motion": "B 52%, Mn 48%"}, {"frequency_cm-1": 191, "symmetry": "B2g", "allowed_in": "Raman", "gruneisen_parameter": 1.32, "slope_cm-1_per_GPa": 1.1, "kinetic_energy_and_motion": "Mn 98%"}, {"frequency_cm-1": 191, "symmetry": "B3u", "allowed_in": "infrared", "gruneisen_parameter": 1.82, "slope_cm-1_per_GPa": 1.6, "kinetic_energy_and_motion": "Mn 93%"}, {"frequency_cm-1": 196, "symmetry": "B3g", "allowed_in": "Raman", "gruneisen_parameter": 2.09, "slope_cm-1_per_GPa": 1.8, "kinetic_energy_and_motion": "Mn 92%"}, {"frequency_cm-1": 218, "symmetry": "B3u", "allowed_in": "infrared", "gruneisen_parameter": 1.56, "slope_cm-1_per_GPa": 1.5, "kinetic_energy_and_motion": "Mn 96%"}, {"frequency_cm-1": 218, "symmetry": "B2u", "allowed_in": "infrared", "gruneisen_parameter": 0.84, "slope_cm-1_per_GPa": 0.8, "kinetic_energy_and_motion": "Mn 90%"}, {"frequency_cm-1": 230, "symmetry": "B2g", "allowed_in": "Raman", "gruneisen_parameter": 2.64, "slope_cm-1_per_GPa": 2.7, "kinetic_energy_and_motion": "Mn 67%, B 33%"}, {"frequency_cm-1": 259, "symmetry": "B1g", "allowed_in": "Raman", "gruneisen_parameter": 0.68, "slope_cm-1_per_GPa": 0.8, "kinetic_energy_and_motion": "Mn 100%"}, {"frequency_cm-1": 260, "symmetry": "Au", "allowed_in": "neither Raman nor infrared", "gruneisen_parameter": 1.78, "slope_cm-1_per_GPa": 2.1, "kinetic_energy_and_motion": "Mn 98%"}, {"frequency_cm-1": 267, "symmetry": "B2u", "allowed_in": "infrared", "gruneisen_parameter": 1.48, "slope_cm-1_per_GPa": 1.8, "kinetic_energy_and_motion": "Mn 99%"}, {"frequency_cm-1": 268, "symmetry": "B1u", "allowed_in": "infrared", "gruneisen_parameter": 1.23, "slope_cm-1_per_GPa": 1.5, "kinetic_energy_and_motion": "Mn 97%"}, {"frequency_cm-1": 269, "symmetry": "B3g", "allowed_in": "Raman", "gruneisen_parameter": 1.7, "slope_cm-1_per_GPa": 2.1, "kinetic_energy_and_motion": "Mn 99%"}, {"frequency_cm-1": 276, "symmetry": "B1g", "allowed_in": "Raman", "gruneisen_parameter": 1.32, "slope_cm-1_per_GPa": 1.6, "kinetic_energy_and_motion": "Mn 100%"}, {"frequency_cm-1": 283, "symmetry": "B3u", "allowed_in": "infrared", "gruneisen_parameter": 1.66, "slope_cm-1_per_GPa": 2.1, "kinetic_energy_and_motion": "Mn 99%"}, {"frequency_cm-1": 301, "symmetry": "Ag", "allowed_in": "Raman", "gruneisen_parameter": 1.42, "slope_cm-1_per_GPa": 1.9, "kinetic_energy_and_motion": "Mn 99%"}, {"frequency_cm-1": 304, "symmetry": "B2g", "allowed_in": "Raman", "gruneisen_parameter": 1.04, "slope_cm-1_per_GPa": 1.4, "kinetic_energy_and_motion": "Mn 91%"}, {"frequency_cm-1": 305, "symmetry": "Ag", "allowed_in": "Raman", "gruneisen_parameter": 1.2, "slope_cm-1_per_GPa": 1.6, "kinetic_energy_and_motion": "Mn 97%"}, {"frequency_cm-1": 308, "symmetry": "B3g", "allowed_in": "Raman", "gruneisen_parameter": 0.95, "slope_cm-1_per_GPa": 1.3, "kinetic_energy_and_motion": "Mn 91%"}, {"frequency_cm-1": 311, "symmetry": "B1u", "allowed_in": "infrared", "gruneisen_parameter": 1.12, "slope_cm-1_per_GPa": 1.6, "kinetic_energy_and_motion": "Mn 98%"}, {"frequency_cm-1": 324, "symmetry": "Au", "allowed_in": "neither Raman nor infrared", "gruneisen_parameter": 1.26, "slope_cm-1_per_GPa": 1.8, "kinetic_energy_and_motion": "Mn 100%"}, {"frequency_cm-1": 333, "symmetry": "B1g", "allowed_in": "Raman", "gruneisen_parameter": 1.26, "slope_cm-1_per_GPa": 1.9, "kinetic_energy_and_motion": "Mn 99%"}, {"frequency_cm-1": 371, "symmetry": "B3g", "allowed_in": "Raman", "gruneisen_parameter": 4.69, "slope_cm-1_per_GPa": 7.8, "kinetic_energy_and_motion": "Mn 60%, B 40%; stretches Mn–B"}, {"frequency_cm-1": 374, "symmetry": "B2g", "allowed_in": "Raman", "gruneisen_parameter": 3.45, "slope_cm-1_per_GPa": 5.8, "kinetic_energy_and_motion": "B 65%, Mn 35%; stretches Mn–B"}, {"frequency_cm-1": 459, "symmetry": "B3u", "allowed_in": "infrared", "gruneisen_parameter": 1.37, "slope_cm-1_per_GPa": 2.8, "kinetic_energy_and_motion": "B 93%; stretches Mn–B"}, {"frequency_cm-1": 462, "symmetry": "B2u", "allowed_in": "infrared", "gruneisen_parameter": 1.3, "slope_cm-1_per_GPa": 2.7, "kinetic_energy_and_motion": "B 91%; stretches Mn–B"}, {"frequency_cm-1": 538, "symmetry": "B2u", "allowed_in": "infrared", "gruneisen_parameter": 1.61, "slope_cm-1_per_GPa": 3.9, "kinetic_energy_and_motion": "B 88%; stretches Mn–B"}, {"frequency_cm-1": 560, "symmetry": "B3u", "allowed_in": "infrared", "gruneisen_parameter": 1.73, "slope_cm-1_per_GPa": 4.4, "kinetic_energy_and_motion": "B 87%; stretches Mn–B"}, {"frequency_cm-1": 568, "symmetry": "B3g", "allowed_in": "Raman", "gruneisen_parameter": 1.5, "slope_cm-1_per_GPa": 3.9, "kinetic_energy_and_motion": "B 90%; stretches Mn–B"}, {"frequency_cm-1": 570, "symmetry": "B2g", "allowed_in": "Raman", "gruneisen_parameter": 1.45, "slope_cm-1_per_GPa": 3.7, "kinetic_energy_and_motion": "B 91%; stretches Mn–B"}, {"frequency_cm-1": 601, "symmetry": "Au", "allowed_in": "neither Raman nor infrared", "gruneisen_parameter": 1.16, "slope_cm-1_per_GPa": 3.1, "kinetic_energy_and_motion": "B 98%; stretches Mn–B"}, {"frequency_cm-1": 618, "symmetry": "B1g", "allowed_in": "Raman", "gruneisen_parameter": 1.24, "slope_cm-1_per_GPa": 3.5, "kinetic_energy_and_motion": "B 98%; stretches Mn–B"}, {"frequency_cm-1": 623, "symmetry": "Ag", "allowed_in": "Raman", "gruneisen_parameter": 1.22, "slope_cm-1_per_GPa": 3.4, "kinetic_energy_and_motion": "B 96%; stretches Mn–B"}, {"frequency_cm-1": 635, "symmetry": "B1u", "allowed_in": "infrared", "gruneisen_parameter": 1.38, "slope_cm-1_per_GPa": 4.0, "kinetic_energy_and_motion": "B 87%; stretches Mn–B"}], "bulk_modulus_GPa": 222, "percent_change_of_axes_for_1_percent_of_volume": {"a": 0.3, "b": 0.34, "c": 0.36}}, "structure": {"origin_choice": 2, "cell": {"a": 4.152, "b": 7.274, "c": 14.564}, "sites": [["Mn", "16f", 0.125, 0.2936, 0.125], ["Mn", "16g", 0.125, 0.125, 0.5436], ["B", "16g", 0.125, 0.125, 0.0003]], "relaxed_in": "r²SCAN", "starting_structure": "a calculated one from the Open Quantum Materials Database"}, "ground_state": {"method": "r²SCAN", "program": "dft", "energy_above_hull_meV_per_atom": 37, "magnetic_order": "antiferromagnetic"}, "notes_on_the_results": {"notes": ["In frozen waves, with the same functional and other k-points, the mode nearest to the one at 73 cm⁻¹ lies at 84, so that frequency is doubtful.", "The line at 73 cm⁻¹ would turn imaginary within the range of volume, so its slope holds only close to the relaxed crystal.", "If it's really a metal, free electrons largely hide the infrared lines.", "A separate calculation of its harmonic spectrum, by frozen waves, found no imaginary mode at its own wavevectors."]}, "run_times": {"this_property": ["r²SCAN relaxation in a fixed cell, 6 runs (12 atoms, 768 k-points, spin-polarised): from 35 s (2 steps) to 65 s (3 steps) on 16 vCPUs (AMD EPYC), summing to 5.2 min.", "r²SCAN finite-difference Γ-point phonons with their ground state, 3 runs (12 atoms, 768 k-points, spin-polarised): 26 to 45 min each on 16 vCPUs (AMD EPYC), summing to 1.8 h.", "Together these used 30 vCPU-hours."]}}